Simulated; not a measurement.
{"formula": "Ni7SbP2", "space_group": "I4/mmm", "property": "Mössbauer parameters", "of": {"nucleus": "121Sb"}, "method": {"name": "r²SCAN", "program": "dft", "known_error": "In our tests its isomer shifts missed 16 measured ones by 0.5 mm/s on average, and its quadrupole couplings missed 83 measured ones of various elements, three of them Sb's, by 10% in the median."}, "notes": ["The parameters are for atoms at rest. Velocities are for the γ ray of 37.13 keV. The coupling is eQVzz, for the ground level's tabulated quadrupole moment Q of −543 mb (Stone, IAEA, INDC(NDS)-0833, 2021).", "The isomer shift is against InSb, from the density at the nucleus by a straight line that is fitted to the measured shifts of 16 sites. In our tests that line put InSb itself at +0.47 mm/s, and not at zero. How well it ranks similar crystals hasn't been tested.", "Spin–orbit coupling is left out, which can move the gradients at and beside Sb. In our tests it moved some heavy elements' by next to nothing, and Bi's in Bi₂Se₃ by over half."], "values": {"sites": {"Sb": {"isomer_shift_mm_per_s": 3.43, "quadrupole_coupling_mm_per_s": -0.33, "Vzz_1e21_V_per_m2": 0.74, "asymmetry": 0, "Vzz_axis": "along c"}}}, "structure": {"cell": {"a": 3.694, "c": 17.633}, "sites": [["Ni", "2a", 0, 0, 0], ["Ni", "4d", 0, 0.5, 0.25], ["Ni", "8g", 0, 0.5, 0.1057], ["Sb", "2b", 0, 0, 0.5], ["P", "4e", 0, 0, 0.1753]], "relaxed_in": "r²SCAN", "starting_structure": "a calculated one from the Alexandria database"}, "ground_state": {"method": "r²SCAN", "program": "dft", "energy_above_hull_meV_per_atom": 13, "magnetic_order": "none"}, "notes_on_the_results": {"notes": ["By Löwdin's projections, Sb's valence shell holds 1.58 s and 3.73 p electrons, of which the p orbital along the axis of Vzz holds 1.26 electrons, and the two across it 1.23 each on average. These counts move charge from anions to cations, so they compare only between sites with like neighbours, and to about 0.03 electron. In our tests an imbalance of under 0.2 electron followed the gradient poorly. In a few test crystals an s electron was worth about −19 mm/s of shift, and a p electron +1."]}, "run_times": {"this_property": ["r²SCAN single point with electric field gradients (10 atoms, 3,456 k-points): 24 s on 16 vCPUs (AMD EPYC).", "r²SCAN single point with electric field gradients (10 atoms, 1,600 k-points): 37 s on 4 vCPUs (AMD EPYC).", "r²SCAN single point (10 atoms, 800 k-points): 31 s on 4 vCPUs (AMD EPYC).", "Together these used 11 vCPU-minutes."]}}